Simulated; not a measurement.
{"formula": "Y4AgBiS8", "space_group": "R3m", "property": "electric field gradients and quadrupole couplings", "method": {"name": "r²SCAN+rVV10", "program": "dft", "known_error": "In our tests on 74 crystals, 83 quadrupole couplings of various elements lay typically 10% from the measured ones, and within 25% four times in five, though small ones can be far off."}, "notes": ["The gradients are for atoms at rest. Vzz is the tensor's principal value of largest size. A coupling is the size of eQVzz/h, for the isotope's tabulated quadrupole moment Q (Stone, IAEA, INDC(NDS)-0833, 2021, and for Bi arXiv:2503.19488). A site's number counts its element's sites in the structure's order. The gradients are calculated with harder PAW data than usual, which can change the gradients at elements other than Bi by about a tenth.", "Spin–orbit coupling is left out, which can move the gradients at and beside Bi. In our tests it moved some heavy elements' by next to nothing, and Bi's in Bi₂Se₃ by over half.", "The remaining notes are on the crystal's structure and ground state.", "r²SCAN+rVV10 puts Cu's and Ag's filled d levels too high, so such a compound's gap is typically 0.6 to 1.1 eV too narrow, and can close.", "With spin–orbit coupling a gap in r²SCAN+rVV10 is usually too narrow, so it needn't be nearer the real one than the gap without."], "values": {"sites": {"Ag": {"Vzz_1e21_V_per_m2": -1.06, "asymmetry": 0.0}, "Y1": {"Vzz_1e21_V_per_m2": -1.2, "asymmetry": 0.0}, "Y2": {"Vzz_1e21_V_per_m2": -0.89, "asymmetry": 0.3}, "Bi": {"Vzz_1e21_V_per_m2": -1.4, "asymmetry": 0.0, "Vzz_axis": "along c", "isotope": "209Bi", "quadrupole_coupling_size_MHz": 14.2, "highest_NQR_line_MHz": 2.37}, "S1": {"Vzz_1e21_V_per_m2": 0.74, "asymmetry": 0.0, "isotope": "33S", "quadrupole_coupling_size_MHz": 1.24, "highest_NQR_line_MHz": 0.619}, "S2": {"Vzz_1e21_V_per_m2": 3.66, "asymmetry": 0.0, "isotope": "33S", "quadrupole_coupling_size_MHz": 6.14, "highest_NQR_line_MHz": 3.07}, "S3": {"Vzz_1e21_V_per_m2": 7.73, "asymmetry": 0.44, "isotope": "33S", "quadrupole_coupling_size_MHz": 13.0, "highest_NQR_line_MHz": 6.69}, "S4": {"Vzz_1e21_V_per_m2": 2.8, "asymmetry": 0.4, "isotope": "33S", "quadrupole_coupling_size_MHz": 4.7, "highest_NQR_line_MHz": 2.41}}}, "structure": {"cell": {"a": 7.982, "c": 19.795}, "sites": [["Ag", "3a", 0, 0, 0], ["Y", "3a", 0, 0, 0.2557], ["Y", "9b", 0.1708, 0.8292, 0.4626], ["Bi", "3a", 0, 0, 0.6383], ["S", "3a", 0, 0, 0.3885], ["S", "3a", 0, 0, 0.871], ["S", "9b", 0.1599, 0.8401, 0.7172], ["S", "9b", 0.1748, 0.8252, 0.2074]], "relaxed_in": "r²SCAN+rVV10", "starting_structure": "a calculated one from the Alexandria database"}, "ground_state": {"method": "r²SCAN+rVV10", "program": "dft", "energy_above_hull_meV_per_atom": 63, "magnetic_order": "none"}, "notes_on_the_results": {"notes": ["By Löwdin's projections, Bi's p orbital along the axis of Vzz holds 0.71 electrons, and the two across it 0.70 each on average. These counts move charge from anions to cations, so they compare only between sites with like neighbours, and to about 0.03 electron. In our tests an imbalance of under 0.2 electron followed the gradient poorly."]}, "run_times": {"this_property": ["r²SCAN+rVV10 single point with electric field gradients (14 atoms, 5×5×5 k-mesh, 800 eV cutoff): 67 s on 4 vCPUs (AMD EPYC).", "r²SCAN+rVV10 single point (14 atoms, 5×5×5 k-mesh): 32 s on 4 vCPUs (AMD EPYC).", "Together these used 6.6 vCPU-minutes."]}}